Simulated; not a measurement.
{"formula": "Ru2ZrSi", "space_group": "Fm-3m", "property": "Seebeck coefficient against doping and temperature", "of": {"carriers": "holes"}, "method": {"name": "Boltzmann equation at a constant relaxation time, on r²SCAN's bands with spin–orbit coupling", "program": "The DFT code and BoltzTraP2 26.3.1", "known_error": "In our tests on 18 doped crystals with gaps under 1 eV in r²SCAN, it missed 76 measured coefficients by 24 μV/K in the median, and nine in ten by under 100."}, "notes": ["BoltzTraP2 interpolated the bands from 175 k-points that symmetry leaves distinct, and misses further points near the edges by about 2 meV.", "In an intermetallic compound of a transition metal, HSE06 can make the gap far too wide.", "The undoped values hang on the gap, and the coefficient above all on the assumption that electrons and holes have the same relaxation time. At 300 K they hold only for a perfect crystal, since a real one's defects can outnumber so few carriers.", "Each mass is that of one parabolic band with as many holes and the same conductivity or Seebeck coefficient. Those are of the holes alone, and count the undoped crystal's own among them.", "While one sign of carrier conducts, the coefficient depends on how the relaxation time changes with energy, and not on its length. The second set of values has scattering in proportion to the density of states, which in doped crystals missed measurements by more, nearly always falling short, and sometimes had the wrong sign.", "Doping only moves the Fermi level in the static crystal's bands, which is crude at 10²¹ per cm³. Phonon drag and polarons are left out, and whether the crystal can be so doped or so heated isn't calculated.", "The remaining notes are on the crystal's structure and ground state.", "In an intermetallic compound, boride, carbide or silicide of a transition metal, the gap in r²SCAN can be too wide as well as too narrow."], "caution": "Some of these results are doubtful; see the notes after them.", "values": {"net_doping_per_cm3": [1e+18, 1e+19, 1e+20, 1e+21], "seebeck_coefficient_microvolt_per_K": {"300 K": [338, 162, 60, null], "600 K": [206, 245, 111, null], "900 K": [128, 168, 152, null]}, "seebeck_coefficient_with_scattering_by_density_of_states_microvolt_per_K": {"300 K": [273, 103, 28, null], "600 K": [277, 182, 57, null], "900 K": [201, 183, 85, null]}, "conductivity_over_relaxation_time_1e18_per_ohm_m_s": {"300 K": [0.15, 1.4, 12, null], "600 K": [0.45, 1.4, 11, null], "900 K": [2.3, 2.7, 11, null]}, "undoped_seebeck_coefficient_microvolt_per_K": {"300 K": 314, "600 K": 161, "900 K": 122}, "undoped_seebeck_coefficient_with_scattering_by_density_of_states_microvolt_per_K": {"300 K": 588, "600 K": 292, "900 K": 203}, "undoped_conductivity_over_relaxation_time_1e18_per_ohm_m_s": {"300 K": 0.0043, "600 K": 0.4, "900 K": 2.3}, "undoped_carriers_of_each_sign_per_cm3": {"300 K": 2.2e+16, "600 K": 2.4e+18, "900 K": 1.5e+19}, "fermi_level_below_the_valence_band_top_eV": {"300 K": [-0.03, 0.04, 0.2, null], "600 K": [-0.07, 0.0, 0.19, null], "900 K": [-0.03, -0.01, 0.16, null]}, "conductivity_mass_in_electron_masses": {"300 K": [0.19, 0.2, 0.24, null], "600 K": [0.22, 0.22, 0.25, null], "900 K": [0.24, 0.24, 0.26, null]}, "seebeck_mass_in_electron_masses": {"300 K": [0.3, 0.32, 0.44, null], "600 K": [0.36, 0.37, 0.44, null], "900 K": [0.42, 0.42, 0.47, null]}, "highest_power_factor_over_relaxation_time_1e10_W_per_m_K2_s": {"300 K": 4.5, "600 K": 14, "900 K": 35}, "doping_at_that_power_factor_per_cm3": {"300 K": 6e+19, "600 K": 9e+19, "900 K": 7e+20}, "seebeck_coefficient_at_that_power_factor_microvolt_per_K": {"300 K": 77, "600 K": 115, "900 K": 81}, "with_a_coefficient_of_at_least_100_microvolt_per_K": {"highest_power_factor_over_relaxation_time_1e10_W_per_m_K2_s": {"300 K": 4.3, "900 K": 28}, "doping_at_that_power_factor_per_cm3": {"300 K": 3e+19, "900 K": 3e+20}, "seebeck_coefficient_at_that_power_factor_microvolt_per_K": {"300 K": 101, "900 K": 101}}, "gap_of_these_bands_eV": 0.37}, "structure": {"cell": {"a": 6.176}, "sites": [["Ru", "8c", 0.25, 0.25, 0.25], ["Zr", "4a", 0, 0, 0], ["Si", "4b", 0.5, 0.5, 0.5]], "relaxed_in": "r²SCAN", "starting_structure": "a calculated one from the Materials Project"}, "ground_state": {"method": "r²SCAN", "program": "dft", "energy_above_hull_meV_per_atom": 0, "magnetic_order": "none"}, "notes_on_the_results": {"notes": ["The undoped crystal's own electrons and holes change the coefficient by 10 μV/K or more up to 10¹⁹ per cm³ at 600 K and up to 10¹⁹ at 900 K, and the second set's often at heavier doping and lower temperature too. Those values hang on the gap, and on giving electrons and holes the same relaxation time. HSE06 gives these bands a gap of 0.89 eV.", "The bands have a gap of 0.37 eV, against a gap of 0.40 eV without spin–orbit coupling.", "Within 0.3 eV of their top, the valence bands have maxima at Γ (one valley, shared by 2 bands) and at Γ (one valley, 0.11 eV lower).", "A null Seebeck coefficient at one doping is where the Fermi level would lie over 0.5 eV beyond the gap, which wasn't calculated.", "The highest power factor is sought among the dopings of 10¹⁷ to 10²¹ per cm³ that give the coefficient the carriers' own sign, and leave the Fermi level within 0.5 eV of the gap. At 900 K it is still rising at one of those limits. At 300 and 900 K its coefficient is under 100 μV/K in size, so the carriers' own conduction of heat would leave a poor thermoelectric."]}, "run_times": {"this_property": ["r²SCAN+SOC single point with band energies, 4 runs (4 atoms, 7×7×7 k-mesh): from 6 s (bands at 14 k-points) to 10 s (bands at 71 k-points) on 4 vCPUs (AMD EPYC), summing to 34 s.", "BoltzTraP2, band interpolation and Boltzmann transport (4 atoms, 7 bands, 175 irreducible k-points): 20 s on 4 vCPUs (Intel Xeon).", "BoltzTraP2, band interpolation and search for valleys (4 atoms, 7 bands, 175 irreducible k-points): 26 s on 4 vCPUs (Intel Xeon).", "Together these used 5.3 vCPU-minutes."]}}